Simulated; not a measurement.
{"formula": "Zr3Rh7Si4", "space_group": "C2/m", "property": "surface energy and work function", "of": {"face": "(1 1 2)", "termination": "RhSi2, with Rh at 0.37 Å beneath it as cut"}, "method": {"name": "r²SCAN on a slab", "program": "dft", "known_error": "In our r²SCAN tests, work functions were 0.2 eV too low on average and up to 0.7 (37 faces of 16 crystals), and five elements' mean surface energies within 21% of measurement; compounds' are untested."}, "notes": ["The surface stress is rough: in our test on one face of a metal, it went from 0.8 to 1.9 N/m with the mesh and the thickness.", "The cut breaks 18.3 Zr–Rh (2.85 to 3.31 Å), 11.4 Rh–Si (2.39 to 2.48 Å), 9.2 Rh–Rh (2.73 to 2.87 Å) and 6.9 Zr–Si (2.89 to 3.00 Å) bonds per nm², for the two new faces together.", "The slab is bare and stoichiometric. A learned potential (PET-OMat) chose its cut and starting positions, from which r²SCAN relaxed it. A reconstruction may have been missed, and no other thickness was tried."], "values": {"surface_energy_J_per_m2": 1.88, "work_function_eV": 4.58, "tensile_surface_stress_averaged_over_directions_N_per_m": 1.5, "outer_atoms_move_out_from_slab_middle_A": {"Si": -0.08, "Rh": -0.19}}, "structure": {"cell": {"a": 14.673, "b": 3.893, "c": 8.95, "beta": 124.12}, "sites": [["Zr", "2a", 0, 0, 0], ["Zr", "4i", 0.3288, 0, 0.335], ["Rh", "2c", 0, 0, 0.5], ["Rh", "4i", 0.1652, 0, 0.4273], ["Rh", "4i", 0.3045, 0, 0.9583], ["Rh", "4i", 0.4937, 0, 0.7211], ["Si", "4i", 0.1118, 0, 0.8352], ["Si", "4i", 0.3345, 0, 0.7282]], "relaxed_in": "r²SCAN", "starting_structure": "a calculated one from the Alexandria database", "slab": {"atoms": 70, "thickness_A": 12.1, "surface_cell": {"a": 7.59, "b": 11.86, "gamma": 76.1}}}, "ground_state": {"method": "r²SCAN", "program": "dft", "energy_above_hull_meV_per_atom": 0, "magnetic_order": "none"}, "run_times": {"this_property": ["The learned potential PET-OMat, first guess at the structure, which DFT may not use (14 atoms): 9 s on 4 vCPUs (Intel Xeon).", "The learned potential PET-OMat, screening and relaxations of candidate slabs, 3 runs (at most 112 atoms): from 37 s (1 face) to 4.4 min (14 faces) on 16 vCPUs (Intel Xeon), summing to 6.0 min.", "r²SCAN relaxation in a fixed cell, 4 runs (cell with vacuum): from 1.8 min (28 atoms, 50 k-points, 6 steps) to 3.5 min (84 atoms, 15 k-points, 6 steps) on 16 vCPUs (Intel Xeon), summing to 12 min.", "r²SCAN single point, 8 runs: from 56 s (14 atoms, 1,008 k-points) to 3.8 min (14 atoms, 1,190 k-points) on 16 vCPUs (Intel Xeon), summing to 20 min.", "Together these used 10 vCPU-hours.", "These runs were for 4 cuts of its faces together."]}}